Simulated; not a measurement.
{"formula": "K4ScPu3O12", "space_group": "I4/m", "property": "magnetic ground state among collinear orders", "method": {"name": "r²SCAN+U (U = 1 eV on Pu)", "program": "dft", "known_error": "Our tests don't give its error for the magnetic order of a compound of Np or Pu, and it can choose the wrong order, or give one to a crystal that really has none."}, "notes": ["The moments are spins alone, and a site's is that within a sphere whose radius is about 0.4 of its atom's shortest bond.", "A label such as Pu2 counts that element's sites, in the structure's order.", "The values with spin–orbit coupling rest on a further run, with no atom moved and the spins started along c. All the others leave it out. A small change in an actinide's spin doesn't show that the coupling matters little.", "The moments on plutonium are the spins alone, without the orbital moment, which opposes the spin and is usually as large or larger. The real moments on plutonium, and their order, may be quite different, or they may vanish.", "With spin–orbit coupling a gap in r²SCAN+U is usually too narrow, so it needn't be nearer the real one than the gap without.", "With a U, an order of the f orbitals can distort a crystal far more than it really does."], "caution": "Some of these results are doubtful; see the notes after them.", "values": {"magnetic_order": "ferrimagnetic", "kind_of_order_is_decided_in_this_method": true, "net_moment_μB_per_formula_unit": 1.0, "magnetisation_T": 0.039, "site_moments_μB": {"Pu2": 2.06, "Pu1": -2.74, "O4": -0.05, "O1": -0.06, "O3": -0.13, "O2": 0.05}, "with_spin_orbit": {"sizes_of_spin_moments_μB": {"Pu": {"from": 1.87, "to": 2.54}}, "net_spin_moment_μB_per_formula_unit": 0.9}, "without_it_on_the_same_k_points": {"sizes_of_spin_moments_μB": {"Pu": {"from": 2.06, "to": 2.74}}, "net_spin_moment_μB_per_formula_unit": 1.0}, "list_of_orders": [{"order": "spins opposed in half of the Pu2–Pu2 pairs at 4.20 Å, 3/4 of the Pu1–Pu2 pairs at 4.20 Å and half of the Pu2–Pu2 pairs at 5.95 Å", "energy_meV_per_magnetic_atom": -1.5}, {"order": "spins opposed in none of the Pu2–Pu2 pairs at 4.20 Å, half of the Pu1–Pu2 pairs at 4.20 Å and all of the Pu2–Pu2 pairs at 5.95 Å", "energy_meV_per_magnetic_atom": -1.4}, {"order": "spins opposed in none of the Pu2–Pu2 pairs at 4.20 Å, half of the Pu1–Pu2 pairs at 4.20 Å and none of the Pu2–Pu2 pairs at 5.95 Å", "energy_meV_per_magnetic_atom": -0.9}, {"order": "spins opposed in all of the Pu2–Pu2 pairs at 4.20 Å, all of the Pu1–Pu2 pairs at 4.20 Å and none of the Pu2–Pu2 pairs at 5.95 Å", "energy_meV_per_magnetic_atom": -0.5}, {"order": "the ground state's order (spins opposed in none of the Pu2–Pu2 pairs at 4.20 Å, all of the Pu1–Pu2 pairs at 4.20 Å and none of the Pu2–Pu2 pairs at 5.95 Å)", "energy_meV_per_magnetic_atom": -0.5}, {"order": "parallel spins", "energy_meV_per_magnetic_atom": 0}]}, "structure": {"cell": {"a": 8.392, "c": 8.399}, "sites": [["K", "8f", 0.25, 0.25, 0.25], ["Sc", "2a", 0, 0, 0], ["Pu", "2b", 0, 0, 0.5], ["Pu", "4c", 0, 0.5, 0], ["O", "4d", 0, 0.5, 0.25], ["O", "4e", 0, 0, 0.2527], ["O", "8h", 0.0014, 0.261, 0], ["O", "8h", 0.2444, 0.5053, 0]], "relaxed_in": "r²SCAN+U (U = 1 eV on Pu)", "starting_structure": "a calculated one from the Alexandria database"}, "ground_state": {"method": "r²SCAN+U", "program": "dft", "energy_above_hull_meV_per_atom": 52}, "notes_on_the_results": {"notes": ["By their coarse meshes of k-points, the list's energies can be several meV off.", "The crystal's structure is within 0.1 Å of space group Im-3m.", "The crystal's relaxation began in space group Im-3m with 20 atoms in the primitive cell, and didn't keep that symmetry.", "Spins are opposed in all of the Pu1–Pu2 pairs at 4.20 Å and in none of the Pu2–Pu2 pairs at 4.20 Å. The pairs that O bridges at over 140° are Pu–O–Pu at 4.20 Å (178 to 180°), 2/3 opposed.", "This is the lowest state found from 21 collinear starts. The list's distances and energies, per Pu, are from rougher runs with fewer k-points, on the structure relaxed from parallel spins. With the two compared states relaxed and with the full k-points, this state lies 3.3 meV per Pu below parallel spins. The order that is lowest in the list ends 0.9 meV per Pu above this one. The list leaves out further states, from −0.6 up.", "The electrons with a U may settle in several states, and this is the lowest that a search found in this cell. The orbitals with a U have less symmetry than the starting structure, and the atoms were free to follow. A run that starts from free atoms' orbitals, with high parallel spins, ends instead in a metal. That lies 14 meV per atom above the lowest state that a search of the orbitals finds, with both on a starting guess that a learned potential had relaxed and DFT hadn't."]}}